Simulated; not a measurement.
{"formula": "Ca3MnN4", "space_group": "Pnma", "property": "a calculation that gave no result", "of": {"calculation": "the phonons' Boltzmann equation", "settings": {"functional": "r2SCAN", "temperature": 300, "grain": 100}}, "method": {"name": "the phonons' Boltzmann equation, for the crystal as relaxed in r²SCAN", "program": "dft"}, "notes": ["The remaining notes are on the crystal's structure and ground state.", "r²SCAN can give a metal moments that are too large, or that the real one lacks, and can choose the wrong order."], "caution": "The crystal's structure or ground state is in some doubt; see the notes after the results.", "structure": {"cell": {"a": 7.02, "b": 8.268, "c": 7.37}, "sites": [["Ca", "4c", 0.1461, 0.25, 0.0547], ["Ca", "8d", 0.0572, 0.5436, 0.2825], ["Mn", "4c", 0.2154, 0.25, 0.509], ["N", "4c", 0.192, 0.25, 0.7449], ["N", "4c", 0.4921, 0.25, 0.0861], ["N", "8d", 0.1685, 0.5747, 0.953]], "relaxed_in": "r²SCAN", "starting_structure": "a calculated one from the Alexandria database"}, "ground_state": {"method": "r²SCAN", "program": "dft", "energy_above_hull_meV_per_atom": 31, "magnetic_order": "ferromagnetic"}, "notes_on_the_results": {"notes": ["The conductivity isn't settled, since in 1 of the first 2 pairs of displaced supercells the electrons settled with other magnetic moments than the crystal's at rest. The supercells have other k-points and another smearing than the ground state, which can change a metal's moments too.", "The remaining notes are on the crystal's structure and ground state.", "Without a U, r²SCAN may turn an insulating nitride with moments into a metal: in our tests HSE06 opened a gap of over 0.3 eV in 12 of 40 such metals."]}, "run_times": {"this_calculation": ["Drawing of randomly displaced supercells: 3 s on 4 vCPUs (AMD EPYC).", "r²SCAN single point, 4 runs (spin-polarised): from 74 s (96 atoms, 18 k-points) to 3.9 min (160 atoms, 12 k-points) on 16 vCPUs (AMD EPYC), summing to 10 min.", "Together these used 2.8 vCPU-hours."]}}